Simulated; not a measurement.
{"formula": "SrFe3(PO4)3", "space_group": "Imma", "property": "a calculation that gave no result", "of": {"calculation": "the dielectric response"}, "method": {"name": "the dielectric response, for the crystal as relaxed in r²SCAN+U (U = 2.5 eV on Fe)", "program": "dft"}, "notes": ["Perturbation theory here doesn't take r²SCAN+U with spin. So this calculation moves atoms for the vibrations and the Born charges, and takes the electronic permittivity from HSE06, or failing that from PBEsol. It also repeats the whole in PBEsol, for comparison.", "The remaining notes are on the crystal's structure and ground state.", "In our tests on oxides, the gap in r²SCAN with a U missed measured ones by 0.5 eV on average, and was about as often too wide as too narrow.", "r²SCAN+U can choose the wrong magnetic order, or give one to a crystal that really has none."], "structure": {"cell": {"a": 10.484, "b": 13.47, "c": 6.542}, "sites": [["Sr", "4e", 0, 0.25, 0.4002], ["Fe", "4a", 0, 0, 0], ["Fe", "8g", 0.25, 0.6321, 0.25], ["P", "4e", 0, 0.25, 0.9052], ["P", "8g", 0.25, 0.0733, 0.25], ["O", "8h", 0, 0.1574, 0.0417], ["O", "8i", 0.1164, 0.25, 0.76], ["O", "16j", 0.1386, 0.0012, 0.796], ["O", "16j", 0.2103, 0.1363, 0.4329]], "relaxed_in": "r²SCAN+U (U = 2.5 eV on Fe)", "starting_structure": "a measured one from the Crystallography Open Database"}, "ground_state": {"method": "r²SCAN+U", "program": "dft", "energy_above_hull_meV_per_atom": 0, "magnetic_order": "antiferromagnetic"}, "notes_on_the_results": {"notes": ["It was stopped before it finished."]}, "run_times": {"this_calculation": ["r²SCAN+U finite-difference Γ-point phonons with their ground state, unfinished (76 atoms, 45 k-points, spin-polarised): 8.8 h on 16 vCPUs (AMD EPYC)."]}}